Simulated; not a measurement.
{"formula": "TlTmS2", "space_group": "R-3m", "property": "phonon spectrum", "method": {"name": "harmonic phonons by finite displacements in r²SCAN+rVV10", "program": "Our DFT code for the forces and phonopy 4.13 for the interpolation, with our own scripts for the force constants and sums", "known_error": "In our tests of r²SCAN on insulators without moments, the highest optical frequency at Γ, without any longitudinal shift, was typically 1.3% from the measured one (91 crystals) and the entropy at 298 K 1.2% (62), with nine in ten within about 6 and 4%, but one soft polar mode was 30% too low."}, "notes": ["The force constants are from frozen waves at 8 distinct wavevectors, on a superlattice that is at least 15 Å across.", "The LO–TO splitting is from Born charges and ε∞ found by perturbation theory in our DFT code with r²SCAN.", "The optical frequencies at Γ are without the shift of the longitudinal modes.", "The sums over the modes are given whether or not the crystal survives to each temperature, and leave out anharmonicity and thermal expansion.", "The sums also lack the part of the 4f electrons that are held in the core.", "An instability between the calculated wavevectors could be missed, as could a weak one to a uniform strain.", "The Debye temperature is that of a Debye spectrum with the same mean frequency, and can lie far from the usual one, which rests on the sound waves.", "The dispersion's lines are in the reciprocal axes of the conventional cell, and run from Γ up to the wave that doubles the primitive cell. A point with * is interpolated, which is least sure for the lowest branches, and can make a real mode imaginary. At ζ = 0 the longitudinal modes have their shift for that direction.", "Wavevectors q are in the reciprocal axes of the conventional cell.", "The vibrations are calculated without spin–orbit coupling, which can shift them with such heavy atoms.", "Our tests of these vibrations against measurement had no crystal with a partly filled 4f shell in the core.", "The remaining notes are on the crystal's structure and ground state.", "Tm is calculated as trivalent, with its 4f electrons held in the core, so their moment and levels are left out. Its PAW file is pslibrary's, regenerated with an added f projector that was set by agreement with VASP.", "Tm's empty 4f level may really lie below the conduction band, and narrow the gap.", "The gap in r²SCAN+rVV10 is typically 20 to 30% too narrow, by our tests.", "With spin–orbit coupling a gap in r²SCAN+rVV10 is usually too narrow, so it needn't be nearer the real one than the gap without.", "The ground state's values with spin–orbit coupling are our DFT code's without it, plus the changes that VASP finds in r²SCAN, since our DFT code can't add it with our PAW files that hold 4f electrons in the core."], "caution": "The crystal's structure or ground state is in some doubt; see the notes after the results.", "values": {"has_imaginary_modes": false, "highest_frequency_cm-1": 296, "optical_frequencies_at_gamma_cm-1": [44, 44, 74, 182, 182, 218, 224, 224, 285], "highest_longitudinal_frequency_at_gamma_cm-1": 296, "frequencies_at_zone_boundary_cm-1": {"q = (0, 0, 3/2)": [32, 32, 40, 40, 75, 76, 189, 189, 219, 219, 287, 294], "q = (0, 1/2, 1)": [34, 38, 50, 78, 82, 141, 203, 203, 219, 228, 237, 286], "q = (1/2, 0, 1/2)": [36, 39, 58, 79, 83, 138, 194, 211, 211, 235, 252, 280]}, "dispersion_cm-1": {"(ζ, 0, 0)": {"ζ = 0": [0, 0, 0, 44, 48, 74, 182, 218, 224, 224, 285, 286], "ζ = 3/8*": [38, 38, 54, 77, 81, 128, 205, 206, 214, 235, 245, 285], "ζ = 3/4": [32, 34, 45, 64, 76, 102, 193, 198, 223, 228, 255, 284], "ζ = 9/8*": [33, 33, 49, 50, 66, 80, 191, 205, 218, 220, 278, 288], "ζ = 3/2": [34, 38, 50, 78, 82, 141, 203, 203, 219, 228, 237, 286]}, "(ζ, ζ, 0)": {"ζ = 0": [0, 0, 0, 44, 48, 74, 182, 218, 224, 224, 285, 286], "ζ = 1/6*": [34, 38, 50, 74, 82, 107, 202, 208, 222, 234, 247, 287], "ζ = 1/4": [34, 43, 52, 76, 100, 129, 199, 219, 219, 234, 239, 280], "ζ = 1/3*": [33, 50, 50, 77, 122, 122, 203, 212, 218, 240, 249, 276], "ζ = 1/2": [34, 38, 50, 78, 82, 141, 203, 203, 219, 228, 237, 286]}, "(0, 0, ζ)": {"ζ = 0": [0, 0, 0, 44, 44, 109, 182, 182, 224, 224, 285, 296], "ζ = 3/8*": [11, 11, 20, 44, 44, 107, 183, 183, 223, 223, 286, 296], "ζ = 3/4*": [21, 21, 40, 43, 43, 100, 185, 185, 222, 222, 286, 295], "ζ = 9/8*": [29, 29, 42, 42, 59, 89, 188, 188, 220, 220, 287, 295], "ζ = 3/2": [32, 32, 40, 40, 75, 76, 189, 189, 219, 219, 287, 294]}}, "density_of_states": {"bin_width_cm-1": 20, "percent_of_modes": [0, 14, 13, 9, 7, 3, 5, 0, 0, 6, 15, 12, 7, 3, 7]}, "mean_frequency_cm-1": 149, "mean_frequency_by_element_cm-1": {"Tl": 44, "Tm": 106, "S": 223}, "debye_temperature_of_the_mean_frequency_K": 286, "widest_gap_cm-1": 41, "branch_groups": [{"branches": 6, "range_cm-1": [0, 141], "kinetic_energy_percent": {"Tl": 50, "Tm": 43}}, {"branches": 6, "range_cm-1": [182, 296], "kinetic_energy_percent": {"S": 93}}], "zero_point_energy_meV_per_atom": 27.7, "vibrational_free_energy_meV_per_atom": {"50 K": 26, "100 K": 20, "200 K": -6, "298 K": -42, "600 K": -196, "1000 K": -460}, "vibrational_entropy_J_per_K_mol_atoms": {"50 K": 7.9, "100 K": 17.1, "200 K": 30.8, "298 K": 39.9, "600 K": 56.8, "1000 K": 69.5}, "isochoric_heat_capacity_J_per_K_mol_atoms": {"50 K": 10.0, "100 K": 16.8, "200 K": 22.1, "298 K": 23.6, "600 K": 24.6, "1000 K": 24.8}, "isochoric_specific_heat_at_298_K_J_per_g_K": 0.216, "mean_on_site_force_constant_N_per_m": {"Tl": 27, "Tm": 139, "S": 98}, "rms_displacement_along_one_axis_at_298_K_Å": {"Tl": 0.148, "Tm": 0.086, "S": 0.092}, "rms_displacement_along_one_axis_at_0_K_Å": {"Tl": 0.045, "Tm": 0.034, "S": 0.051}, "rms_displacement_by_axis_at_298_K_Å": {"Tl": {"c": 0.159, "perpendicular to c": 0.142}, "Tm": {"c": 0.096, "perpendicular to c": 0.08}, "S": {"c": 0.094, "perpendicular to c": 0.09}}}, "structure": {"cell": {"a": 3.925, "c": 22.396}, "sites": [["Tl", "3a", 0, 0, 0], ["Tm", "3b", 0, 0, 0.5], ["S", "6c", 0, 0, 0.2323]], "relaxed_in": "r²SCAN+rVV10", "starting_structure": "a calculated one from the Materials Project"}, "ground_state": {"method": "r²SCAN+rVV10", "program": "our DFT code", "energy_above_hull_meV_per_atom": 0, "magnetic_order_without_4f_moments": "none"}, "notes_on_the_results": {"notes": ["The zone's boundary is listed only where a wave doubles the cell. The softest mode there has 100% of its kinetic energy on Tl, and moves the atoms mostly perpendicular to c. Tl moves furthest.", "The remaining notes are on the crystal's structure and ground state.", "The ground state's band edges weren't searched for again with spin–orbit coupling, so its gap with that may be too wide."]}, "run_times": {"this_property": ["Our DFT code, r²SCAN+rVV10 single point, 19 runs: from 9 s (4 atoms, 256 k-points) to 38 s (8 atoms, 128 k-points) on 4 vCPUs (AMD EPYC), summing to 8.2 min.", "Our DFT code, r²SCAN+rVV10 single point, 15 runs (16 atoms, 64 k-points): 11 to 22 s each on 16 vCPUs (AMD EPYC), summing to 4.4 min.", "Our DFT code, r²SCAN DFPT permittivity and Born charges with their ground state (4 atoms, 196 k-points, 256-point k-mesh for the field's response in a reduced basis, 2,160-point k-mesh for the sum of the electric susceptibility): 3.2 min on 4 vCPUs (AMD EPYC).", "phonopy, phonon spectrum and thermal properties from given force constants (4 atoms): 2 s on 4 vCPUs (AMD EPYC).", "phonopy, phonon density of states from given force constants (4 atoms): 2 s on 4 vCPUs (AMD EPYC).", "phonopy, phonon dispersion from given force constants (4 atoms): 2 s on 4 vCPUs (AMD EPYC).", "Together these used 1.9 vCPU-hours."]}}